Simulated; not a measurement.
{"formula": "CaPt2Al9", "space_group": "I4_1/amd", "property": "orbital make-up of the electronic states", "method": {"name": "r²SCAN, with Löwdin's projections of the states", "program": "our DFT code", "known_error": "In our tests on 61 crystals, our DFT code and VASP agreed within 0.05 eV on a centre and 1 point on a share nine times in ten, but another choice of orbitals often changes a share by 10 to 60% of itself, and typically moves a centre by 0.1 eV, or by 0.3 for an early metal's d and 0.7 for a metal's p."}, "notes": ["Our DFT code projects the states on free atoms' orbitals, made orthogonal by Löwdin's method, and our own script averages over energy, so counts and shares are approximate.", "A shell's centre is the mean energy of the middle 80% of its filled states, over all its element's atoms, and its marks are the means around their 10% and 90% points. Its count includes its share of the bonds, so a formally empty shell has one too.", "Energies are from the Fermi level, and states are counted down to −12 eV, or −17 for Al 3p. A shell may have gaps between its marks, so its centre is a mean and needn't be a level. Weight in a distant band can pull a mark far out, and the centre too.", "Densities of states are of both spins, and are converged to about 5%, except beside narrow peaks and in dips. Those at the Fermi level are averaged over about 0.1 eV, so beside a steep edge they take in its tail.", "The rest of the states lies in shells that aren't named, such as most elements' outer s, or in no orbital, as between the atoms. Most metals' empty p shells aren't projected on, so their neighbours' counts and shares take in part of that weight.", "The empty d shell of Ca is projected on for the shares, and not for the counts.", "The d shell of Ca is wide enough to take in part of the neighbours' states, so its weight at the Fermi level can be too high.", "These states are calculated without spin–orbit coupling, which would split Pt 5d."], "structure": {"origin_choice": 2, "cell": {"a": 10.721, "c": 7.063}, "sites": [["Ca", "4a", 0, 0.75, 0.125], ["Pt", "8d", 0, 0, 0.5], ["Al", "4b", 0, 0.25, 0.375], ["Al", "32i", 0.1218, 0.0492, 0.1804]], "relaxed_in": "r²SCAN", "starting_structure": "a calculated one from the Alexandria database"}, "values": {"filled_shells": {"Pt 5d": {"electrons_per_atom": 9.0, "centre_eV": -4.95, "lower_mark_eV": -6.7, "upper_mark_eV": -2.8}, "Al 3p": {"electrons_per_atom": 2.3, "centre_eV": -4.41, "lower_mark_eV": -8.8, "upper_mark_eV": -1.0}}, "states_at_the_fermi_level_per_eV_per_atom": 0.3, "mean_states_per_eV_per_atom_in_ranges_from_the_fermi_level": {"−1.5 to 0 eV": 0.29, "−0.3 to 0 eV": 0.31, "0 to 0.3 eV": 0.28, "0 to 1.5 eV": 0.36}, "shares_at_the_fermi_level_percent": {"Al 3p": 50, "Pt 5d": 8, "Ca 3d": 7, "the rest": 34}, "states_at_the_fermi_level_per_eV_per_atom_of_its_element": {"Ca 3d": 0.27, "Pt 5d": 0.15, "Al 3p": 0.2}}, "ground_state": {"method": "r²SCAN", "program": "our DFT code", "energy_above_hull_meV_per_atom": 90, "magnetic_order": "none"}, "notes_on_the_results": {"notes": ["Within 1.5 eV of the Fermi level the density of states, per eV and atom and averaged over about 0.1 eV, is highest (0.45) at the upper end of that range. Within 1.5 eV of the Fermi level it is lowest (0.18) at −1.40 eV."]}, "run_times": {"this_property": ["Our DFT code, r²SCAN single point with density of states, 2 runs (24 atoms, 6×6×6 k-mesh, 11×11×11 k-mesh for the density of states): 26 to 58 s each on 16 vCPUs.", "Of these, the runs added for the analysis of the shells (methods run: r²SCAN) used 6.9 vCPU-minutes.", "Of these, the runs added for the analysis of the Fermi level (methods run: r²SCAN) used 15 vCPU-minutes.", "A calculation may also rest on runs that weren't added for it."]}}